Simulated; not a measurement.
{"formula": "K2NaInAs2", "space_group": "Ibam", "property": "refractive index and optical absorption", "method": {"name": "r²SCAN+rVV10 by independent particles, moved to HSE06's gap, without excitons, local fields, phonons or spin–orbit coupling", "program": "dft", "known_error": "In our tests on 54 crystals with direct gaps over 1.2 eV, it missed the refractive index measured below the gap by 3% on average, while Abbe numbers were about a quarter too high, and absorption near the edge was often only half the measured."}, "notes": ["The onsets share the error of HSE06's gap. In our tests on 150 semiconductors to which it gave 1 to 4 eV, HSE06 missed the measured gap by 0.3 eV on average, and was up to about 1 eV too narrow in ionic ones.", "The remaining notes are on the crystal's structure and ground state.", "A real form can lie above another if it is made at high pressure or temperature. DFT can also misrank two forms, as r²SCAN puts rutile above anatase, and hcp Co above bcc.", "The gap in r²SCAN+rVV10 is typically 20 to 30% too narrow, by our tests."], "caution": "Some of these results are doubtful; see the notes after them.", "values": {"refractive_index_at_long_wavelengths": 2.69, "electronic_permittivity": 7.23, "refractive_index_at_589_nm": 3.2, "refractive_index_at_589_nm_by_polarisation": {"along a": 3.11, "along b": 3.16, "along c": 3.33}, "birefringence_at_long_wavelengths": 0.155, "birefringence_at_589_nm": 0.221, "abbe_number": null, "onset_of_direct_absorption_at_1_per_μm_eV": 1.55, "onset_above_band_gap_eV": 0.13, "onset_of_direct_absorption_at_10_per_μm_eV": 2.31, "direct_absorption_at_589_nm_per_μm": 5.8, "efficiency_of_an_ideal_solar_cell_0.5_μm_thick_by_direct_absorption_percent": 28.9}, "structure": {"cell": {"a": 6.72, "b": 15.215, "c": 6.738}, "sites": [["K", "8j", 0.2385, 0.175, 0], ["Na", "4a", 0, 0, 0.25], ["In", "4b", 0.5, 0, 0.25], ["As", "8j", 0.2192, 0.398, 0]], "relaxed_in": "r²SCAN+rVV10", "starting_structure": "a measured one from the Crystallography Open Database"}, "ground_state": {"method": "r²SCAN+rVV10", "program": "dft", "energy_above_hull_meV_per_atom": 9, "magnetic_order": "none"}, "notes_on_the_results": {"notes": ["Every transition is moved up by 0.24 eV, which makes the least direct gap 1.42 eV, as in HSE06. That is also its band gap.", "The transition across r²SCAN+rVV10's least direct gap, at Γ, is allowed: its Kane energy 2|p|²/m is 2.35 eV, as a mean over polarisations (7.0 along a, 0.00 along b and 0.00 along c). Another strong transition lies only 0.13 eV higher, and isn't counted.", "Some polarisation reaches 1 per μm at 1.45 eV, and at 1.72 eV all of them do, a spread of 0.27 eV. By axis, it is first reached at 1.45 eV along a, 1.72 eV along b and 1.57 eV along c.", "Up to 8 eV, the mean ε₂, smoothed, has a peak of 13 at 4.2 eV.", "Light of 589 nm lies above the direct gap, so the index there is the real part of a complex one, which we haven't tested and which can change fast with the wavelength. The mean index rises by 0.1964 from 656 to 486 nm, for an Abbe number of 11.2, which doesn't count, since the crystal absorbs at or near those wavelengths.", "Sunlight (AM1.5G) offers 31.9 mA/cm² above the band gap of 1.42 eV, of which a film 500 nm thick on a mirror, with no reflection at its front, absorbs 28.0. With only the radiative loss of a perfect absorber with that gap, a film's efficiency would be 28.9%.", "The remaining notes are on the crystal's structure and ground state.", "The crystal lies 9 meV per atom above another structure of this formula, one built by analogy with a form of K₂LiInAs₂, in space group Cmce."]}, "run_times": {"this_property": ["HSE06 single point with band energies (12 atoms, 48 k-points, bands at 7 k-points): 40 s on 16 vCPUs (AMD EPYC).", "r²SCAN+rVV10 single point with independent-particle optics, 2 runs (12 atoms, 72 k-points): 21 s (1 k-point for the optics, 20 empty bands) and 6.0 min (62 empty bands) on 4 vCPUs.", "Together these used 36 vCPU-minutes."]}}